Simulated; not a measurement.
{"formula": "Y3O3Se", "space_group": "R-3", "property": "dielectric response", "method": {"name": "r²SCAN perturbation theory, at 0 K", "program": "dft", "known_error": "In our tests against measurements, in r²SCAN, electronic permittivities of main-group and closed-shell compounds were typically 4% too high (65 crystals), and static ones under 20 were 4% off (85, mostly measured at room temperature)."}, "notes": ["In our tests on crystals that have gaps under 1.5 eV and no Pb or Bi, the electronic permittivity was up to 40% off.", "The indices and the reflectance, at normal incidence, hold well below the gap and above the vibrations, and the polarisability is by Clausius and Mossotti's relation. A single permittivity is a mean over directions, and the single index and the reflectance follow from the mean electronic permittivity. The principal indices are listed lowest first, and the birefringence is their spread.", "Tensors have x along a and y in the plane of a and b, and a Born tensor is that of the atom at its site's listed position, with a row for each direction of the field.", "The listed frequencies are harmonic, at Γ and transverse, with each degenerate set given once. Stability away from Γ wasn't calculated."], "caution": "Some of these results are doubtful; see the notes after them.", "values": {"static_permittivity": 14.9, "electronic_permittivity": 6.69, "ionic_permittivity": 8.19, "refractive_index": 2.59, "principal_refractive_indices": [2.509, 2.624, 2.624], "birefringence": 0.115, "reflectance_below_the_gap": 0.196, "electronic_polarisability_Å3_per_formula_unit": 19.8, "static_permittivity_tensor": [[14.4, 0, 0], [0, 14.4, 0], [0, 0, 15.8]], "electronic_permittivity_tensor": [[6.88, 0, 0], [0, 6.88, 0], [0, 0, 6.3]], "born_charges_e": [{"site": "Y", "mean": 3.66, "tensor": [[3.5, 0.01, 0.02], [0.02, 3.55, -0.13], [0.18, -0.4, 3.94]]}, {"site": "O", "mean": -2.93, "tensor": [[-2.65, 0.2, 0.28], [0.19, -2.85, -0.24], [0.18, -0.23, -3.28]]}, {"site": "Se", "mean": -2.2, "tensor": [[-2.31, 0, 0], [0, -2.31, 0], [0, 0, -1.97]]}], "infrared_active_frequencies_cm-1": [138, 160, 162, 194, 213, 232, 321, 342, 369, 395, 447, 494], "permittivity_that_each_adds": [1.04, 0.48, 0.38, 0.88, 0.01, 0.03, 0.04, 0.33, 3.14, 1.86, 0.0, 0.0], "other_optical_frequencies_cm-1": [127, 141, 165, 170, 176, 204, 237, 240, 310, 334, 424, 458, 463, 500], "highest_polar_longitudinal_frequency_cm-1": 554}, "structure": {"cell": {"a": 6.583, "c": 20.246}, "sites": [["Y", "18f", -0.0001, 0.3304, 0.4038], ["O", "18f", 0.0001, 0.3325, 0.6241], ["Se", "6c", 0, 0, 0.1667]], "relaxed_in": "r²SCAN", "starting_structure": "a calculated one from the Alexandria database"}, "ground_state": {"method": "r²SCAN", "program": "dft", "energy_above_hull_meV_per_atom": 34, "magnetic_order": "none"}, "notes_on_the_results": {"notes": ["The k-mesh may be coarse for the vibrations. It wasn't refined further, since a small error in their forces would change the static permittivity by under 4%.", "The least direct gap is only 1.13 eV in r²SCAN, whose gaps are usually too narrow, so the electronic permittivity and the figures that grow with it may be too large. In our tests r²SCAN's ε∞ was 7% above measurement in GaAs, but 29% in Cu₂O, whose band edge has d states.", "Of the 8.19 that the ions add to the mean permittivity, 3.14 comes from the vibration at 369 cm⁻¹ (kinetic energy 87% O and 13% Y), 1.86 from that at 395 cm⁻¹ (88% O) and 1.04 from that at 138 cm⁻¹ (54% Y and 44% Se). The polar vibrations' mean frequency, weighted by what each adds and taken over inverse squares, is 234 cm⁻¹.", "The lowest optical vibration's kinetic energy is 83% Y and 14% Se, and the highest one's 98% O.", "The structure's symmetry forbids piezoelectricity.", "The remaining notes are on the crystal's structure and ground state.", "At its size, the gap in r²SCAN is typically 20 to 40% too narrow, by our tests, and can be under half the real one."]}, "run_times": {"this_property": ["r²SCAN DFPT Γ-point phonons, permittivity and Born charges with their ground state (14 atoms, 100 k-points, further k-points of its own for the field's response): 45 s on 16 vCPUs (AMD EPYC)."]}}